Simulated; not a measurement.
{"formula": "Pt3BiSbSe2", "space_group": "C2/m", "property": "relaxed structure and formation energy", "method": {"name": "r²SCAN", "program": "dft", "known_error": "On compounds other than oxides and halides in our tests, it missed measured formation enthalpies by 0.06 eV per atom and volumes by 1.6% on average. Its competing phases and elements may have used any of our builds. Put on one zero, their energies agreed within 0.13 meV per atom in nine of ten, but about one magnetic run in fifty ended in another state."}, "notes": ["A learned potential took the relaxation's first steps, and DFT finished it. No distortion of lower symmetry was looked for, except any that an order of spins or orbitals brings, so the crystal may be unstable against one.", "The values with spin–orbit coupling rest on a further run, with no atom moved. All the others leave it out. In our tests on four compounds of Pb, formation energies lay 0.12 eV per atom below measured enthalpies on average without the coupling, and 0.03 below with it.", "The hull is built from a list of measured and predicted phases of these elements, in the same method. Most of those were relaxed by a learned potential and then loosely by DFT, which in a few left the potential's cell as it was.", "In our tests the cohesive energies of 22 transition metals missed by 0.4 eV per atom on average, and a compound carries its elements' errors in proportion.", "Without spin–orbit coupling, which lowers free atoms of Tl, Pb, Bi and Po, the cohesive energy is too high.", "The states at the Fermi level are averaged over about 0.1 eV.", "A label such as Pt1 counts that element's sites, in the structure's order.", "Our list of phases has no other structure of this formula, so none was compared."], "structure": {"cell": {"a": 12.011, "b": 8.577, "c": 8.381, "beta": 134.17}, "sites": [["Pt", "4e", 0.25, 0.25, 0], ["Pt", "4g", 0, 0.2001, 0], ["Pt", "4i", 0.45, 0, 0.6457], ["Bi", "4i", 0.3086, 0, 0.815], ["Sb", "4i", 0.2452, 0, 0.2089], ["Se", "8j", 0.032, 0.2143, 0.3246]], "relaxed_in": "r²SCAN", "before_relaxation": {"source": "a calculated one, made by putting other elements into a structure from the Materials Project or the Crystallography Open Database and relaxing it with the learned potential PET-OMat", "space_group": "C2/m", "cell": {"a": 12.07, "b": 8.664, "c": 8.422, "beta": 133.71}, "sites": [["Pt", "4e", 0.25, 0.25, 0], ["Pt", "4g", 0, 0.1921, 0], ["Pt", "4i", 0.4497, 0, 0.6432], ["Bi", "4i", 0.3108, 0, 0.8175], ["Sb", "4i", 0.2478, 0, 0.21], ["Se", "8j", 0.0298, 0.2146, 0.3226]]}}, "values": {"formation_energy_eV_per_atom": -0.359, "energy_above_hull_meV_per_atom": 48, "cohesive_energy_eV_per_atom": 4.21, "band_gap_eV": 0.0, "states_at_fermi_level_per_eV_per_atom": 0.28, "unenhanced_sommerfeld_coefficient_mJ_per_K2_per_mol_of_atoms": 0.66, "density_g_per_cm3": 11.52, "volume_Å3_per_atom": 22.12, "magnetic_order": "none", "formation_energy_with_spin_orbit_eV_per_atom": -0.307, "band_gap_with_spin_orbit_eV": 0.0, "states_at_fermi_level_with_spin_orbit_per_eV_per_atom": 0.31, "dimensions_of_bonding": 3, "is_polar": false, "nearest_neighbours_Å": {"Pt–Se": 2.46, "Pt–Sb": 2.63, "Pt–Bi": 2.87}, "neighbours": {"Pt1": "2 Se at 2.48 Å (180° apart), 2 Sb at 2.79 Å, 2 Bi at 3.00 Å and 2 Pt at 3.03 Å", "Pt2": "2 Se at 2.47 Å (174° apart), 2 Sb at 2.74 Å, 2 Pt at 3.03 Å and 2 Bi at 3.06 Å", "Pt3": "2 Se at 2.46 Å, 2 Sb at 2.63 and 2.94 Å and 2 Bi at 2.87 and 3.25 Å", "Bi": "6 Pt at 2.87 to 3.25 Å, 1 Bi at 3.30 Å and 2 Se at 3.50 Å [4 more Se at 3.76 to 3.85 Å]", "Sb": "6 Pt at 2.63 to 2.94 Å", "Se": "3 Pt (1 at 2.46, 1 at 2.47 and 1 at 2.48 Å) and 1 Bi at 3.50 Å [distorted SePt₃ trigonal pyramid]"}, "shortest_distances_of_other_pairs_Å": {"Bi–Sb": 3.87}, "lowest_mixture_of_other_formulas": [{"formula": "Pt5Se4", "space_group": "P2_1/c", "share_of_atoms": 0.375, "formation_energy_eV_per_atom": -0.375, "structure_is_from": "the Materials Project"}, {"formula": "BiPtSe", "space_group": "P2_13", "share_of_atoms": 0.357, "formation_energy_eV_per_atom": -0.389, "structure_is_from": "the Materials Project"}, {"formula": "PtSb2", "space_group": "Pa-3", "share_of_atoms": 0.196, "formation_energy_eV_per_atom": -0.53, "structure_is_from": "the Materials Project"}, {"formula": "Pt3Bi2Sb", "space_group": "Cmcm", "share_of_atoms": 0.071, "formation_energy_eV_per_atom": -0.333, "structure_is_from": "Alexandria"}], "energy_above_that_mixture_meV_per_atom": 48}, "notes_on_the_results": {"notes": ["The formation energy is relative to fcc Pt, rhombohedral Bi, rhombohedral Sb and trigonal Se.", "No lower state came from starting with parallel spins.", "Its electrons could fill whole bands, but these overlap the next by at least 1.23 eV."]}, "run_times": {"relaxation_and_ground_state": ["The learned potential PET-MAD, first guess at the structure, which DFT may not use (14 atoms): 17 s on 4 vCPUs (AMD EPYC).", "r²SCAN single point, 2 runs (14 atoms): 12 s (105 k-points, light settings) and 36 s (3×3×3 k-mesh, spin-polarised) on 4 vCPUs.", "r²SCAN single point, 3 runs (14 atoms): from 7 s (105 k-points, spin-polarised, light settings) to 14 s (288 k-points) on 16 vCPUs (AMD EPYC), summing to 32 s.", "r²SCAN relaxation (14 atoms, 5×5×5 k-mesh, 8 steps): 21 s on 16 vCPUs (AMD EPYC).", "r²SCAN single point with band energies (14 atoms, 180 k-points, bands at 239 k-points): 27 s on 16 vCPUs (AMD EPYC).", "r²SCAN single point with density of states (14 atoms, 4×4×4 k-mesh, 8×8×8 k-mesh for the density of states): 27 s on 16 vCPUs (Intel Xeon).", "r²SCAN+SOC single point with density of states (14 atoms, 4×4×4 k-mesh, 8×8×8 k-mesh for the density of states): 42 s on 16 vCPUs (AMD EPYC).", "Together these used 44 vCPU-minutes."]}}